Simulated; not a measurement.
{"formula": "EuNiGeH2", "space_group": "P6_3/mmc", "property": "relaxed structure and formation energy", "method": {"name": "r²SCAN", "program": "dft", "known_error": "On compounds other than oxides and halides in our tests, it missed measured formation enthalpies by 0.06 eV per atom and volumes by 1.6% on average. Its competing phases and elements may have used any of our builds. Put on one zero, their energies agreed within 0.13 meV per atom in nine of ten, but about one magnetic run in fifty ended in another state."}, "notes": ["A learned potential took the relaxation's first steps, and DFT finished it. No distortion of lower symmetry was looked for, except any that an order of spins or orbitals brings, so the crystal may be unstable against one.", "The hull is built from a list of measured and predicted phases of these elements, in the same method. Most of those were relaxed by a learned potential and then loosely by DFT, which in a few left the potential's cell as it was.", "In our tests the cohesive energies of 22 transition metals missed by 0.4 eV per atom on average, and a compound carries its elements' errors in proportion.", "The states at the Fermi level are averaged over about 0.1 eV.", "The formation energy leaves out zero-point energy, which matters with so much hydrogen.", "Our list of phases has no other structure of this formula, so none was compared.", "r²SCAN puts Eu's filled 4f levels too high, which narrows the gap of a compound of divalent Eu or closes it, and its volume can be 5% too small.", "A non-collinear magnetic order, of which none was calculated, may be lower.", "r²SCAN can choose the wrong magnetic order in a metal."], "structure": {"cell": {"a": 4.124, "c": 8.607}, "sites": [["Eu", "2a", 0, 0, 0], ["Ni", "2c", "1/3", "2/3", 0.25], ["Ge", "2d", "1/3", "2/3", 0.75], ["H", "4f", "1/3", "2/3", 0.0695]], "relaxed_in": "r²SCAN", "before_relaxation": {"source": "a calculated one, made by putting other elements into a structure from the Materials Project or the Crystallography Open Database and relaxing it with the learned potential PET-OMat", "space_group": "P6_3/mmc", "cell": {"a": 4.173, "c": 8.541}, "sites": [["Eu", "2a", 0, 0, 0], ["Ni", "2c", "1/3", "2/3", 0.25], ["Ge", "2d", "1/3", "2/3", 0.75], ["H", "4f", "1/3", "2/3", 0.0658]]}}, "values": {"formation_energy_eV_per_atom": -0.549, "energy_above_hull_meV_per_atom": 9, "cohesive_energy_eV_per_atom": 3.63, "band_gap_eV": 0.0, "states_at_fermi_level_per_eV_per_atom": 0.59, "unenhanced_sommerfeld_coefficient_mJ_per_K2_per_mol_of_atoms": 1.38, "density_g_per_cm3": 7.47, "volume_Å3_per_atom": 12.68, "magnetic_order": "antiferromagnetic", "kind_of_order_is_decided_in_this_method": true, "net_moment_μB_per_formula_unit": 0.0, "dimensions_of_bonding": 3, "is_polar": false, "nearest_neighbours_Å": {"Ni–H": 1.55, "Ni–Ge": 2.38, "Eu–H": 2.46}, "neighbours": {"Eu": "6 H at 2.46 Å, 6 Ni at 3.21 Å and 6 Ge at 3.21 Å", "Ni": "2 H at 1.55 Å (180° apart), 3 Ge at 2.38 Å and 6 Eu at 3.21 Å", "Ge": "3 Ni at 2.38 Å and 6 Eu at 3.21 Å", "H": "1 Ni at 1.55 Å and 3 Eu at 2.46 Å"}, "lowest_mixture_of_other_formulas": [{"formula": "Eu2NiH6", "space_group": "Cmce", "share_of_atoms": 0.6, "formation_energy_eV_per_atom": -0.579, "structure_is_by_analogy": true}, {"formula": "EuNiGe2", "space_group": "Cmcm", "share_of_atoms": 0.267, "formation_energy_eV_per_atom": -0.658, "structure_is_from": "the Materials Project"}, {"formula": "NiGe", "space_group": "Pnma", "share_of_atoms": 0.133, "formation_energy_eV_per_atom": -0.263, "structure_is_from": "the Materials Project"}], "energy_above_that_mixture_meV_per_atom": 9}, "notes_on_the_results": {"notes": ["Through its 6 H, Eu shares edges with 6 Eu. That count leaves out Ni and Ge.", "The formation energy is relative to distorted bcc Eu (antiferromagnetic in r²SCAN), ferromagnetic fcc Ni, diamond Ge and H₂ molecules."]}, "run_times": {"relaxation_and_ground_state": ["r²SCAN single point, 6 runs (10 atoms, spin-polarised): from 13 s (108 k-points) to 31 s (864 k-points) on 4 vCPUs (Intel Xeon), summing to 1.9 min.", "r²SCAN single point, 7 runs (spin-polarised): from 21 s (20 atoms, 300 k-points, light settings) to 70 s (20 atoms, 432 k-points) on 16 vCPUs (Intel Xeon), summing to 5.1 min.", "r²SCAN relaxation, 3 runs (spin-polarised): from 29 s (10 atoms, 405 k-points, 5 steps) to 2.2 min (20 atoms, 432 k-points, 6 steps) on 16 vCPUs, summing to 3.7 min.", "r²SCAN single point with band energies (20 atoms, 432 k-points, bands at 186 k-points, spin-polarised): 28 s on 16 vCPUs (AMD EPYC).", "Together these used 2.6 vCPU-hours."]}}